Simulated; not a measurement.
{"formula": "SbAsSe3", "space_group": "Pnma", "property": "vacancy", "of": {"defect": "Sb vacancy", "charge": 0}, "method": {"name": "r²SCAN+rVV10 supercell, relaxed in a fixed cell", "program": "dft", "known_error": "In 25 pure metals the vacancy's energy was 0.3 eV from the measured one on average and up to 1.1 eV off, and five vacancies other than O's in compounds with a gap were 0.2 to 1.1 eV too low; no alloy or metallic compound was checked, and of magnetic compounds only two oxides, whose O vacancies were 0.3 and 0.9 eV too high."}, "notes": ["It is in a supercell of 60 atoms that repeats every 10.4 Å.", "In the compound the chemical potential of Sb is at most its element's, and wherever it is lower, the vacancy costs less by as much.", "This functional tends to spread holes that may really be localised, with a distortion and a deep level, and no starting structure was made to localise a single one.", "Only the neutral defect was calculated, though in a crystal with a gap a charged one may cost less.", "The values leave out spin–orbit coupling.", "The remaining notes are on the crystal's structure and ground state.", "Without spin–orbit coupling, a narrow gap in r²SCAN+rVV10 of a compound of Sb, Te, Hg or Tl can be too wide as well as too narrow."], "structure": {"cell": {"a": 9.62, "b": 3.872, "c": 13.866}, "sites": [["Sb", "4c", 0.0293, 0.25, 0.1361], ["As", "4c", 0.1468, 0.25, 0.555], ["Se", "4c", 0.1656, 0.25, 0.9725], ["Se", "4c", 0.2991, 0.25, 0.7099], ["Se", "4c", 0.5023, 0.25, 0.1199]], "relaxed_in": "r²SCAN+rVV10", "starting_structure": "a calculated one from the Alexandria database"}, "values": {"formation_energy_with_its_atom_put_in_its_element_eV": 1.77, "the_same_with_no_atom_moved_eV": 3.07, "element_as": "rhombohedral Sb (space group R-3m)", "change_of_net_moment_muB": null}, "ground_state": {"method": "r²SCAN+rVV10", "program": "dft", "energy_above_hull_meV_per_atom": 14, "magnetic_order": "none"}, "notes_on_the_results": {"notes": ["Relaxing moves the nearest atoms: 5 Se by between 0.63 Å inwards and 0.23 Å outwards. The only distance that shortens by 0.4 Å or more, to under 3.6 Å, is Se–Se, from 3.81 to 2.38 Å.", "It has no moment in this cell, where both spins share an odd number of electrons equally, though a lone vacancy would have at least one unpaired. The crystal's gap in r²SCAN+rVV10 is 0.66 eV, and the vacancy leaves 1.0 holes in the valence band or near it. Electrons or holes crowd the band of so small a cell, and an estimate of that, 0.05 eV, has been taken off the energy.", "A learned potential (PET-OMat) gave DFT its first guess. It also pushed the atoms around this vacancy to look for other minima, and the lowest that it reached in that way led DFT to a higher form. Eight further starting structures for DFT had a new bond between two of the vacancy's anions, or one anion moved into the empty site. One of the first kind gave the lowest form. Also relaxed: the same site from a starting structure with an anion in the empty site, 0.20 eV higher (its largest move is Se's 2.35 Å, its shortest new contact is Se–Se at 2.47 Å and its highest filled level lies about 0.8 eV above the valence band); the same site from a pushed guess, 0.24 eV higher (its largest move is Se's 1.24 Å and its shortest new contact is Se–Se at 2.36 Å); the same site from a starting structure with bonded anions, 0.42 eV higher (its largest move is Se's 1.20 Å and its shortest new contact is Se–Se at 2.38 Å); the same site from its first guess, 0.56 eV higher; the same site from the undistorted crystal, 0.56 eV higher; the same site from a starting structure with an anion in the empty site, 0.68 eV higher; the same site from a starting structure with an anion in the empty site, 0.81 eV higher."]}, "run_times": {"this_property": ["The learned potential PET-OMat, relaxations of a supercell with a vacancy (59 atoms, 1 defect position): 49 s on 16 vCPUs (Intel Xeon).", "r²SCAN+rVV10 relaxation in a fixed cell, 13 runs (8 k-points): from 80 s (59 atoms, 10 steps) to 3.7 min (59 atoms, spin-polarised, 11 steps) on 16 vCPUs (AMD EPYC), summing to 26 min.", "r²SCAN+rVV10 single point, 26 runs: from 33 s (59 atoms, 8 k-points) to 1.9 min (59 atoms, 8 k-points, spin-polarised) on 16 vCPUs (AMD EPYC), summing to 31 min.", "r²SCAN+rVV10 single point, 2 runs (20 atoms): 19 s (24 k-points) and 79 s (108 k-points) on 4 vCPUs (Intel Xeon).", "Together these used 16 vCPU-hours.", "Its runs, timed or not, include those on the perfect crystal, but not any shared ones behind its element's energy."]}}